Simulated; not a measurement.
{"formula": "PdSbTe", "space_group": "P2_13", "property": "electric field gradients and quadrupole couplings", "method": {"name": "r²SCAN", "program": "our DFT code", "known_error": "In our tests on 74 crystals, 83 quadrupole couplings of various elements lay typically 10% from the measured ones, and within 25% four times in five, though small ones can be far off."}, "notes": ["The gradients are for atoms at rest. Vzz is the tensor's principal value of largest size. A coupling is the size of eQVzz/h, for the isotope's tabulated quadrupole moment Q (Stone, IAEA, INDC(NDS)-0833, 2021).", "Spin–orbit coupling is left out, which can move the gradients at and beside Sb and Te. In our tests it moved some heavy elements' by next to nothing, and Bi's in Bi₂Se₃ by over half.", "The gradient at Pd is what is left of large parts that cancel. In our repeats of gradients over 0.3 × 10²¹ V/m² that passed our other checks, our DFT code's and VASP's sizes differed by over a quarter at 3 of 36 sites of Pd and 12 of 55 of Pt."], "caution": "Some of these results are doubtful; see the notes after them.", "values": {"sites": {"Pd": {"Vzz_1e21_V_per_m2": -1.74, "asymmetry": 0.0, "isotope": "105Pd", "quadrupole_coupling_size_MHz": 27.7, "highest_NQR_line_MHz": 8.32}, "Sb": {"Vzz_1e21_V_per_m2": 21.3, "asymmetry": 0.0, "Vzz_axis": "along ⟨111⟩ (towards a neighbouring Te)", "isotope": "121Sb", "quadrupole_coupling_size_MHz": 280, "highest_NQR_line_MHz": 83.9}, "Te": {"Vzz_1e21_V_per_m2": 7.64, "asymmetry": 0.0}}}, "structure": {"cell": {"a": 6.61}, "sites": [["Pd", "4a", 0.2453, 0.2453, 0.2453], ["Sb", "4a", 0.6239, 0.6239, 0.6239], ["Te", "4a", 0.8753, 0.8753, 0.8753]], "relaxed_in": "r²SCAN", "starting_structure": "a measured one from the Crystallography Open Database"}, "ground_state": {"method": "r²SCAN", "program": "our DFT code", "energy_above_hull_meV_per_atom": 0, "magnetic_order": "none"}, "notes_on_the_results": {"notes": ["Among the atoms of Sb, Vzz lies along 4 different directions.", "By Löwdin's projections, Sb's p orbital along the axis of Vzz holds 0.88 electrons, and the two across it 1.11 each on average. These counts move charge from anions to cations, so they compare only between sites with like neighbours, and to about 0.03 electron. In our tests such counts followed large changes of a gradient, but not always those of about 10%.", "At Pd and Te, a coarser mesh of k-points may change the gradient by up to a quarter, or by 0.04 × 10²¹ V/m² where it is small."]}, "run_times": {"this_property": ["Our DFT code, r²SCAN single point with electric field gradients (12 atoms, 686 k-points): 11 s on 16 vCPUs (AMD EPYC).", "Our DFT code, r²SCAN single point with electric field gradients (12 atoms, 432 k-points): 33 s on 4 vCPUs (AMD EPYC).", "Our DFT code, r²SCAN single point (12 atoms, 432 k-points): 49 s on 4 vCPUs (AMD EPYC).", "Together these used 8.4 vCPU-minutes."]}}